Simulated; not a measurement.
{"formula": "Rb2PbMnCl6", "space_group": "Fm-3m", "property": "refractive index and optical absorption", "method": {"name": "r²SCAN+U+rVV10 by independent particles, moved to HSE06's gap, without excitons, local fields, phonons or spin–orbit coupling", "program": "dft", "known_error": "We have no test on magnets, and in our tests on 54 other crystals with direct gaps over 1.2 eV, it missed the refractive index measured below the gap by 3% on average."}, "notes": ["In a magnet one shift for all transitions is crude, and those within an ion's own shell, which colour many such crystals, are missing. Its magnetic order, with its orbitals, has less symmetry than the given structure, and so adds to any difference between polarisations. Domains, or warmth, would average that part out. If p, d or f levels of Pb form a band edge, spin–orbit coupling mixes them, which can brighten a weak or forbidden transition, though not one that parity forbids.", "Spin–orbit coupling, which is left out, narrows the band gap by an estimated 0.47 eV, and may move the onsets by as much.", "The onsets share the error of HSE06's gap. In our tests on 44 magnetic insulators of 3d metals, HSE06 missed the measured gap, mostly an edge of absorption, by 0.7 eV on average, and was usually too wide.", "The remaining notes are on the crystal's structure and ground state.", "In our tests on five chlorides and bromides, the gap in r²SCAN with a U was up to 1.5 eV too narrow.", "With spin–orbit coupling a gap in r²SCAN+U+rVV10 is usually too narrow, so it needn't be nearer the real one than the gap without.", "r²SCAN+U+rVV10 can choose the wrong magnetic order, or give one to a crystal that really has none."], "caution": "Some of these results are doubtful; see the notes after them.", "values": {"refractive_index_at_long_wavelengths": 1.82, "electronic_permittivity": 3.3, "refractive_index_at_589_nm": 1.86, "abbe_number": 23, "onset_of_direct_absorption_at_1_per_μm_eV": 4.28, "onset_above_band_gap_eV": 0.27, "onset_of_direct_absorption_at_10_per_μm_eV": 4.7, "direct_absorption_at_589_nm_per_μm": 0, "efficiency_of_an_ideal_solar_cell_0.5_μm_thick_by_direct_absorption_percent": 0.0}, "structure": {"cell": {"a": 10.62}, "sites": [["Rb", "8c", 0.25, 0.25, 0.25], ["Pb", "4a", 0, 0, 0], ["Mn", "4b", 0.5, 0.5, 0.5], ["Cl", "24e", 0.2643, 0, 0]], "relaxed_in": "r²SCAN+U+rVV10 (U = 1.7 eV on Mn)", "starting_structure": "a calculated one from the Alexandria database"}, "ground_state": {"method": "r²SCAN+U+rVV10", "program": "dft", "energy_above_hull_meV_per_atom": 47, "magnetic_order": "antiferromagnetic"}, "notes_on_the_results": {"notes": ["Every transition is moved up by 0.54 eV, which makes the least direct gap 4.08 eV, as in HSE06. The band gap in HSE06 is 4.01 eV, and without phonons nothing is absorbed between the two.", "The transition across r²SCAN+U+rVV10's least direct gap is forbidden or nearly so: its Kane energy 2|p|²/m is under 0.01 eV. The first transition at that point whose mean Kane energy is 1 eV or more lies 0.98 eV higher.", "The polarisations' onsets lie close together: their spread, from where one reaches 1 per μm to where all do, is 0.04 eV.", "Up to 11 eV, the mean ε₂, smoothed by 0.1 eV, has peaks of 3.5 at 5.3 eV, 3.7 at 6.0 eV, 2.6 at 8.0 eV and 3.8 at 9.9 eV.", "The order of its spins splits polarisations that the given structure makes alike, so the spread of the onsets is unsure, and the birefringence may owe something to that order."]}, "run_times": {"this_property": ["HSE06 single point with band energies (20 atoms, 16 k-points, bands at 2 k-points, spin-polarised): 69 s on 16 vCPUs (Intel Xeon).", "r²SCAN+U+rVV10 single point with independent-particle optics (20 atoms, 64 k-points, 204 bands, k·p interpolation between the k-points, spin-polarised): 59 s on 16 vCPUs (Intel Xeon).", "r²SCAN+U+rVV10 single point with independent-particle optics (20 atoms, 64 k-points, 1 k-point for the optics, 61 empty bands, spin-polarised): 47 s on 16 vCPUs (Intel Xeon).", "Together these used 47 vCPU-minutes."]}}